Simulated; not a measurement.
{"step": "MoCl5* + H* → MoCl4* + HCl*", "face": "Mo₅Si₃(110)", "about": "Part of a network of reactions for the thermal atomic layer deposition of Mo5Si3 on itself. The slab was cut from the crystal at rev-vdW-DF2's lattice (a = 9.661, c = 4.905 Å), and is 6.8 Å thick, with its lowest 39% of atoms held and Si outermost. In rev-vdW-DF2 it had the lowest surface energy of 18 endings of 3 low-index faces that aren't polar, each in its smallest cell, at chemical potentials midway between those of the film's equilibria with its two neighbouring solids. In rev-vdW-DF2's tests of this slab with Cl, CO and an adatom, a finer k-mesh than the energies' moved an energy of adsorption by up to 0.01 eV (0.7%), a wider cell (where the site was the same) by 0.010 eV (0.5%), and more held layers by 0.11 eV (5.8%), where the percentages are of those energies' mean size.", "method": "Plane-wave PAW DFT in our DFT code. rev-vdW-DF2 made the structures and vibrations, from starts that learned potentials proposed, and r²SCAN+rVV10, optB88-vdW and RPBE are single points on those structures. optB88-vdW is close kin to rev-vdW-DF2, so their agreement shows little, and RPBE has no dispersion, so it binds large fragments too weakly. A star marks what is adsorbed. Each fragment is alone in its cell on a clean face, where a film that grows is crowded and rough. Energies are electronic, with no zero-point energy unless they say so. The slab is Mo30Si24, with its lowest 21 atoms held, in a cell of 1.01 nm² by 22.5 Å, with a dipole correction. Its k-mesh is 2×2 shifted for structures and 3×3 for energies, which are extrapolated from a Gaussian smearing of 0.2 eV. Each energy had a search for lower electronic states. rev-vdW-DF2's also tested for a magnet, and the other methods have spin only where it found one. Wavenumbers are with the slab held still, so by the reduced mass the stretch of a bond to one of its atoms is too low, by up to about half where that atom is much the lighter. Reactants and products are each at their lowest found, and apart, from runs that aren't among those timed here. For a metal complex that any cycle doses, a whole silane, H2, O2, O3 and N2O, that is only among the forms in which it lands from the gas. Atoms count as bonded within 1.22 times the sum of their covalent radii plus 0.1 Å, and hollows of different stacking aren't told apart.", "search": "The learned potential PET-MAD began 36 scans and 80 guesses with the bonds half made, and refined the lowest. Another learned potential climbed from 32 copies of the lowest tops. DFT tried 1 of the lowest paths, and a lower one may exist. Moves between sites and conformers are taken to be faster than the step. One calculator jumped between all these structures, which is the likely cause of any warning on its trajectory's energy.", "known_errors": ["Against 15 barriers of small molecules on Ru, Rh, Ir and NiAl, derived from measurements (three are those of functionals that match molecular beams, one of them RPBE), the mean absolute error was 0.41 eV (46% of the mean size) in rev-vdW-DF2, 0.50 (55%) in r²SCAN+rVV10, 0.35 (39%) in optB88-vdW and 0.16 (18%) in RPBE. On average rev-vdW-DF2 put the 7 from the gas 0.56 eV (77%) too low, the 5 splittings on the surface 0.29 eV (31%) too low and the 3 recombinations 0.28 eV (22%) too high. In rev-vdW-DF2, 29 differences between them of over 0.2 eV (0.87 on average) were 58% off, and 86% had the right sign. So rev-vdW-DF2 missed our pass mark (0.2 eV and 25%, with differences under 50% off and 85% right in sign). RPBE met it. Trends between faces are barely tested. No measured case had a halogen, a precursor or a large ligand, or was on Mo or a silicide.", "In all 26 whole reactions that were checked against tabulated enthalpies (of metal halides, carbonyls and RuO₄), all four methods put the way from the gaseous precursor to the film too far uphill, by a mean 1.6 to 1.9 eV a molecule (47% to 57% of the mean size). Their spread doesn't show this error, and how it's shared among the steps is unknown.", "A random 162 steps were searched again on PET-MAD alone, about three times as hard and from another seed. In rev-vdW-DF2 its top was over 0.1 eV lower (about 14% of a typical barrier) in 24, and that much higher in 11. Only 10 of the lower ones were converged saddles that lead to the products, and those were at most 0.5 eV lower.", "As a test of the program alone, VASP made r²SCAN+rVV10 single points on the same structures for 1099 steps of smaller fragments without spin. Its barriers differed from our DFT code's by a mean 0.004 eV (0.6% of their mean size), and by at most 0.03."], "outcome": "On the lowest proposed path DFT couldn't converge this step's saddle, so the barrier is only an estimate, which may be too high or too low. The top is no stationary point: DFT relaxed it with its reacting coordinates held where PET-MAD's path was highest, and with springs on any other bond within the adsorbate that was about to part. ", "reaction_energy_eV": {"rev-vdW-DF2": 0.78, "r²SCAN+rVV10": 0.9, "optB88-vdW": 0.75, "RPBE": 0.42, "range": "0.48 eV, 67% of their mean size (0.15 eV without RPBE)", "signs": "agree"}, "in_rev-vdW-DF2": {"apart": {"MoCl5*": "Mo to 3 Mo and 3 Si; Cl to 1 Si (×2); Cl to 2 Mo (×2)", "H*": "H to 2 Mo", "MoCl4*": "Mo to 3 Mo and 3 Si; Cl to 1 Si; Cl to 2 Mo (×2)", "HCl*": "no bond to the slab"}, "at_the_top": {"bonds_to_the_slab_Å": {"Mo1–Si(s)": [2.44, 2.45, 2.52], "Mo1–Mo(s)": [2.74, 3.05, 3.05], "Cl3–Si(s)": [2.43], "Cl3–Mo(s)": [2.46, 2.68], "Cl5–Mo(s)": [2.47, 2.51], "Cl6–Si(s)": [2.17], "H7–Mo(s)": [1.73]}, "own_bonds_Å": {"Mo1–Cl2": 2.86, "Mo1–Cl4": 2.35, "Mo1–Cl5": 2.85, "Mo1–Cl6": 2.86, "Cl3–H7": 1.68}, "bader_charge_e": -2.21, "bader_charges_e": {"Mo1": 0.69, "Cl2": -0.63, "Cl3": -0.5, "Cl4": -0.54, "Cl5": -0.53, "Cl6": -0.65, "H7": -0.06}, "work_function_eV": {"clean": 4.92, "with_it": 5.54}, "d_band_centre_of_the_bonded_atoms_when_clean_eV": -0.34, "largest_move_of_a_slab_atom_Å": 0.28, "wavenumbers_cm-1": "294i 70i 43i 44 67 77 87 102 138 154 166 170 180 193 212 246 259 276 331 786 1570"}}, "notes": ["Past the top further bonds part, to give MoCl3* + HCl* + Cl*, so the path doesn't end at the equation's products, and any backward rate follows only from detailed balance."], "doubts": ["Some of these results are doubtful; see the notes after them."], "notes_on_the_results": {"doubts": ["MoCl4* is 0.79 eV higher in rev-vdW-DF2 in the lowest pose found with no bond past the usual limit."]}, "run_times": ["a search for a fragment's poses with the learned potential PET-MAD (60 atoms): 938 s on 16 vCPUs (Intel Xeon).", "a search for a step's saddles with the learned potential PET-MAD (61 atoms): 3,582 s on 16 vCPUs (AMD EPYC).", "rev-vdW-DF2 search for a saddle and its ends in our DFT code, with the learned potential PET-MAD choosing the steps (61 atoms): 1,703 s on 16 vCPUs (AMD EPYC).", "rev-vdW-DF2 relaxation of a slab in our DFT code (54 atoms): 20 s on 16 vCPUs (AMD EPYC).", "rev-vdW-DF2 single point on a slab in our DFT code, with a search for lower electronic states, 3 runs (54 to 61 atoms): 14 to 343 s each on 16 vCPUs (AMD EPYC, Intel Xeon).", "r²SCAN+rVV10 single point on a slab in our DFT code, with a search for lower electronic states, 2 runs (54 to 61 atoms): 93 to 105 s each on 16 vCPUs (AMD EPYC, Intel Xeon).", "optB88-vdW single point on a slab in our DFT code, with a search for lower electronic states, 2 runs (54 to 61 atoms): 19 to 28 s each on 16 vCPUs (AMD EPYC).", "RPBE single point on a slab in our DFT code, with a search for lower electronic states, 2 runs (54 to 61 atoms): 16 to 29 s each on 16 vCPUs (AMD EPYC, Intel Xeon).", "searches for saddles and their ends with a learned potential, and not DFT (61 atoms): 22 s on one shared H100.", "rev-vdW-DF2 force constants of an adsorbate by finite differences in our DFT code, 2 runs (61 atoms): 192 to 359 s each on 16 vCPUs (Intel Xeon)."]}